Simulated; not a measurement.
{"formula": "CaYPdGa", "space_group": "Amm2", "property": "relaxed structure and formation energy", "method": {"name": "r²SCAN", "program": "dft", "known_error": "On alloys and other crystals with few anions or none in our tests, it missed measured formation enthalpies by 0.05 eV per atom and volumes by 1.5% on average. Its competing phases and elements may have used any of our builds. Put on one zero, their energies agreed within 0.13 meV per atom in nine of ten, but about one magnetic run in fifty ended in another state."}, "notes": ["A learned potential took the relaxation's first steps, and DFT finished it. No distortion of lower symmetry was looked for, except any that an order of spins or orbitals brings, so the crystal may be unstable against one.", "The hull is built from a list of measured and predicted phases of these elements, in the same method. Most of those were relaxed by a learned potential and then loosely by DFT, which in a few left the potential's cell as it was.", "In our tests the cohesive energies of 22 transition metals missed by 0.4 eV per atom on average, and a compound carries its elements' errors in proportion.", "The states at the Fermi level are averaged over about 0.1 eV.", "Our list of phases has no other structure of this formula, so none was compared."], "structure": {"cell": {"a": 4.416, "b": 3.872, "c": 11.087}, "sites": [["Ca", "2a", 0, 0, 0], ["Y", "2b", 0.5, 0, 0.2866], ["Pd", "2a", 0, 0, 0.7164], ["Ga", "2b", 0.5, 0, 0.5758]], "relaxed_in": "r²SCAN", "before_relaxation": {"source": "a calculated one from the Alexandria database", "space_group": "Amm2", "cell": {"a": 4.445, "b": 3.914, "c": 11.044}, "sites": [["Ca", "2a", 0, 0, 0], ["Y", "2b", 0.5, 0, 0.2879], ["Pd", "2a", 0, 0, 0.7181], ["Ga", "2b", 0.5, 0, 0.576]]}}, "values": {"formation_energy_eV_per_atom": -0.668, "energy_above_hull_meV_per_atom": 89, "cohesive_energy_eV_per_atom": 3.95, "band_gap_eV": 0.0, "states_at_fermi_level_per_eV_per_atom": 0.94, "unenhanced_sommerfeld_coefficient_mJ_per_K2_per_mol_of_atoms": 2.2, "density_g_per_cm3": 5.35, "volume_Å3_per_atom": 23.7, "magnetic_order": "none", "dimensions_of_bonding": 3, "is_polar": true, "nearest_neighbours_Å": {"Pd–Ga": 2.7, "Y–Ga": 3.03, "Ca–Ga": 3.05}, "neighbours": {"Ca": "4 Ga at 3.05 Å, 3 Pd (2 at 3.08 and 1 at 3.14 Å) and 6 Y (4 at 3.77 and 2 at 3.87 Å)", "Y": "3 Ga (2 at 3.03 and 1 at 3.21 Å), 4 Pd at 3.04 Å and 6 Ca (4 at 3.77 and 2 at 3.87 Å)", "Pd": "2 Ga at 2.70 Å (110° apart), 4 Y at 3.04 Å and 3 Ca (2 at 3.08 and 1 at 3.14 Å)", "Ga": "2 Pd at 2.70 Å (110° apart), 3 Y (2 at 3.03 and 1 at 3.21 Å) and 4 Ca at 3.05 Å"}, "shortest_distances_of_other_pairs_Å": {"Ca–Ca": 3.87, "Y–Y": 3.87, "Pd–Pd": 3.87, "Ga–Ga": 3.87}, "lowest_mixture_of_other_formulas": [{"formula": "Ca3Pd2Ga2", "space_group": "Pbcm", "share_of_atoms": 0.318, "formation_energy_eV_per_atom": -0.744, "structure_is_from": "the Materials Project"}, {"formula": "YGa", "space_group": "Cmcm", "share_of_atoms": 0.273, "formation_energy_eV_per_atom": -0.764, "structure_is_from": "the Materials Project"}, {"formula": "YPd", "space_group": "Cmcm", "share_of_atoms": 0.227, "formation_energy_eV_per_atom": -0.921, "structure_is_from": "the Materials Project"}, {"formula": "Ca5Pd2Ga", "space_group": "I4/mcm", "share_of_atoms": 0.182, "formation_energy_eV_per_atom": -0.56, "structure_is_from": "Alexandria"}], "energy_above_that_mixture_meV_per_atom": 89}, "notes_on_the_results": {"notes": ["The formation energy is relative to fcc Ca, hcp Y (ferromagnetic in r²SCAN, unlike the real metal; the moments lower that metal by about 40 meV per Y atom), fcc Pd (ferromagnetic in r²SCAN, unlike the real metal; the moments lower that metal by about 10 meV per Pd atom) and α-Ga.", "No lower state came from starting with parallel or opposed spins."]}, "run_times": {"relaxation_and_ground_state": ["The learned potential PET-MAD, first guess at the structure, which DFT may not use (4 atoms): 10 s on 4 vCPUs (Intel Xeon).", "r²SCAN single point, 10 runs: from 8 s (4 atoms, 384 k-points, light settings) to 53 s (8 atoms, 192 k-points, spin-polarised, light settings) on 4 vCPUs (AMD EPYC), summing to 3.7 min.", "r²SCAN relaxation (4 atoms, 420 k-points, 6 steps): 22 s on 4 vCPUs (AMD EPYC).", "r²SCAN relaxation (4 atoms, 2,160 k-points, 6 steps): 25 s on 16 vCPUs (AMD EPYC).", "r²SCAN single point with band energies (4 atoms, 480 k-points, bands at 358 k-points): 19 s on 4 vCPUs (AMD EPYC).", "Together these used 25 vCPU-minutes."]}}